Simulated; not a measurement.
{"formula": "Zn4TeSe3", "space_group": "P-43m", "property": "second-order optical susceptibility", "method": {"name": "r²SCAN perturbation theory to third order, for the electrons at low frequency with the ions held, on the structure from r²SCAN+rVV10", "program": "The DFT code, with our own scripts for the figures over directions", "known_error": "In our tests on 17 crystals with gaps over 1.5 eV in r²SCAN, a main entry was typically 15% from the one measured with infrared light and at worst 3 times it, in NaNO₂, and small entries were far rougher."}, "notes": ["The response has local fields but no excitons, and keeps r²SCAN's own gap, which is about 1.6 eV on its k-mesh, though a mesh can miss the band edges.", "d is half of χ⁽²⁾, in Voigt's notation with x, y and z along a, b and c. Symmetry, and Kleinman's at low frequency, gives the entries that aren't listed, and all change sign in the inverted crystal.", "A powder's d is Kurtz and Perry's root mean square over orientations, which ignores phase matching. The largest d is a size, without its sign.", "A direction in square brackets is a lattice vector's.", "The values leave out spin–orbit coupling.", "The remaining notes are on the crystal's structure and ground state.", "The gap in r²SCAN+rVV10 is typically 20 to 30% too narrow, by our tests.", "With spin–orbit coupling a gap in r²SCAN+rVV10 is usually too narrow, so it needn't be nearer the real one than the gap without."], "structure": {"cell": {"a": 5.754}, "sites": [["Zn", "4e", 0.2591, 0.2591, 0.2591], ["Te", "1a", 0, 0, 0], ["Se", "3c", 0, 0.5, 0.5]], "relaxed_in": "r²SCAN+rVV10", "starting_structure": "an ordered model of a disordered alloy, made by putting other elements into a structure from the Materials Project or the Crystallography Open Database and relaxing it with the learned potential PET-OMat"}, "values": {"powder_d_pm_per_V": 23.2, "largest_d_with_pump_and_harmonic_polarised_alike_pm_per_V": 31.6, "light_polarised_for_that_d": "along [111]", "d_pm_per_V": {"d14": -27.4}, "refractive_index": 2.609, "miller_ratio_pm_per_V": 0.118}, "ground_state": {"method": "r²SCAN+rVV10", "program": "dft", "energy_above_hull_meV_per_atom": 20, "magnetic_order": "none"}, "notes_on_the_results": {"notes": ["Miller's ratio is the powder's d over the cube of the mean linear susceptibility. The run bounds its own numerical error at 0.11 pm/V in an entry of d."]}, "run_times": {"this_property": ["r²SCAN DFPT Raman tensors and χ⁽²⁾ with their ground state (8 atoms, 4×4×4 k-mesh, 7×7×7 k-mesh for the density and further k-points of its own for the field's response): 83 s on 16 vCPUs (AMD EPYC)."]}}